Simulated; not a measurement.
{"series": "Responses to fields and strains: Fluorite oxides with 2 Si on cation sites and 2 Ti on cation sites, in a cell of 32 formula units, stress-free", "what_changes": "the host", "about": "These values are gathered from the members' own records, and the series may have further members that aren't given here. A pair of members is compared in the methods that have both. The methods disagree on it if two put it in opposite orders, each by more than any stated margin, and it's otherwise too close to tell if one is within that margin. Signs are counted likewise. A percentage is null where the mean size is within the margin. Agreement between methods doesn't show that they're right.", "quantities": [{"quantity": "the tetragonal phase's mean static permittivity", "methods_and_checks": ["DFT, for one domain at 0 K, from structures that the learned potential PET-MAD proposed. Each functional has its own relaxations. Against measurements, the static permittivity of stress-free cells in r²SCAN+rVV10 had errors of −31 to +145% (8 values) in HfO2 and its alloys and −11 to +27% (6 values) in ZrO2 and its alloys."], "members": [{"member": "HfO2", "note": "In every method the tetragonal cell has distorted with the cell's own period, and only 46 to 57% of the Hf and Zr that could have eight bonds keep them. That can halve its permittivity. In r²SCAN+rVV10 the tetragonal cell would deform if it were wholly free, so its permittivity is only that of a held cell. The other methods weren't tested for that.", "PBEsol": 50.6, "LDA": 52.1, "HSE06": 38.5}, {"member": "ZrO2", "note": "In r²SCAN+rVV10, r²SCAN, PBEsol and HSE06 the tetragonal cell has distorted with the cell's own period, and only 46 to 75% of the Hf and Zr that could have eight bonds keep them. That can halve its permittivity. In r²SCAN+rVV10 the tetragonal cell would deform if it were wholly free, so its permittivity is only that of a held cell. The other methods weren't tested for that.", "PBEsol": 50.5, "LDA": 37.6, "HSE06": 33.4}]}, {"quantity": "the monoclinic phase's mean static permittivity", "methods_and_checks": ["DFT, for one domain at 0 K, from structures that the learned potential PET-MAD proposed. Each functional has its own relaxations. Against measurements, the static permittivity of stress-free cells in r²SCAN+rVV10 had errors of −31 to +145% (8 values) in HfO2 and its alloys and −11 to +27% (6 values) in ZrO2 and its alloys."], "members": [{"member": "HfO2", "note": "In HSE06 the monoclinic cell lies 30% of the way from the pure phase to the tetragonal phase, so its permittivity can be far from an undistorted one's. Of two searches for the stress-free monoclinic phase, before any neutral vacancy was added, the less distorted cell was kept, which lay 18% of the way to another phase or variant. The other, at 31%, was 5 meV per formula unit lower in r²SCAN+rVV10.", "r²SCAN+rVV10": 19.2, "r²SCAN": 19.6, "PBEsol": 20.1, "LDA": 18.9, "HSE06": 18.6}, {"member": "ZrO2", "note": "In every method the monoclinic cell lies 32 to 38% of the way from the pure phase to the tetragonal phase, so its permittivity can be far from an undistorted one's.", "r²SCAN+rVV10": 20.7, "r²SCAN": 21.1, "PBEsol": 21.4, "LDA": 20.3, "HSE06": 20.3}], "agreement": {"margin": 0.2, "all methods": {"on_each_member's_sign": {"agree": 2, "disagree": 0}, "on_each_pair's_order": {"agree": 1, "disagree": 0}}, "r²SCAN against r²SCAN+rVV10": {"on_each_member's_sign": {"agree": 2, "disagree": 0}, "on_each_pair's_order": {"agree": 1, "disagree": 0}, "mean_difference": 0.4, "mean_absolute_difference_as_percent_of_the_mean_size": 2.0, "mean_absolute_difference_in_changes_between_members_as_percent_of_their_mean_size": 0.0}, "PBEsol against r²SCAN+rVV10": {"on_each_member's_sign": {"agree": 2, "disagree": 0}, "on_each_pair's_order": {"agree": 1, "disagree": 0}, "mean_difference": 0.8, "mean_absolute_difference_as_percent_of_the_mean_size": 4.0, "mean_absolute_difference_in_changes_between_members_as_percent_of_their_mean_size": 13.3}, "LDA against r²SCAN+rVV10": {"on_each_member's_sign": {"agree": 2, "disagree": 0}, "on_each_pair's_order": {"agree": 1, "disagree": 0}, "mean_difference": -0.35, "mean_absolute_difference_as_percent_of_the_mean_size": 1.8, "mean_absolute_difference_in_changes_between_members_as_percent_of_their_mean_size": 6.7}, "HSE06 against r²SCAN+rVV10": {"on_each_member's_sign": {"agree": 2, "disagree": 0}, "on_each_pair's_order": {"agree": 1, "disagree": 0}, "mean_difference": -0.5, "mean_absolute_difference_as_percent_of_the_mean_size": 2.5, "mean_absolute_difference_in_changes_between_members_as_percent_of_their_mean_size": 13.3}}}]}